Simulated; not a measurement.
{"formula": "MgAg14In", "space_group": "Amm2", "property": "plasma frequency and Fermi velocity", "method": {"name": "r²SCAN", "program": "The DFT code and BoltzTraP2 26.3.1", "known_error": "In our tests on 28 metals, its plasma frequencies missed the measured ones by 13% in the median and were mostly too high, most of all in the magnets Fe and FeSn, at 1.7 and 2.6 times the measured."}, "notes": ["BoltzTraP2 interpolated the bands from 6118 irreducible k-points. The sums over the Fermi surface are at 300 K, without spin–orbit coupling. The plasma frequency is Drude's, unscreened. All electrons are taken to have one mean free path λ, which isn't calculated. Correlations that make electrons heavier are left out."], "structure": {"cell": {"a": 9.548, "b": 5.925, "c": 9.982}, "sites": [["Mg", "2a", 0, 0, 0], ["Ag", "2b", 0.5, 0, 0.1568], ["Ag", "2b", 0.5, 0, 0.6561], ["Ag", "4c", 0.2517, 0, 0.8266], ["Ag", "4c", 0.2525, 0, 0.326], ["Ag", "4d", 0, 0.2498, 0.2495], ["Ag", "4e", 0.5, 0.2499, 0.9065], ["Ag", "8f", 0.2526, 0.2474, 0.0769], ["In", "2a", 0, 0, 0.5009]], "relaxed_in": "r²SCAN", "starting_structure": "a calculated one from the Alexandria database"}, "values": {"plasma_frequency_eV": 6.92, "rms_fermi_velocity_1e5_m_per_s": 10.6, "resistivity_times_mean_free_path_1e-16_ohm_m2": 11.9, "lowest_plasma_frequency_eV": 6.73, "highest_plasma_frequency_eV": 7.05, "resistivity_times_mean_free_path_along_best_axis_1e-16_ohm_m2": 11.7, "resistivity_times_mean_free_path_along_worst_axis_1e-16_ohm_m2": 12.2}, "ground_state": {"method": "r²SCAN", "program": "dft", "energy_above_hull_meV_per_atom": 16, "magnetic_order": "none"}, "notes_on_the_results": {"notes": ["The plasma frequency is 7.05 eV along a, 6.97 along b and 6.73 along c, with a root mean square of 6.92. On their own k-mesh, these sums have 0.29 states per eV and atom at the Fermi level.", "The resistivity times λ is 11.7 × 10⁻¹⁶ Ω m² along b, 11.8 along a and 12.2 along c, with a harmonic mean of 11.9."]}, "run_times": {"this_property": ["r²SCAN single point with band energies, 27 runs (16 atoms, 180 k-points): from 32 s (bands at 60 k-points) to 1.9 min (bands at 509 k-points) on 16 vCPUs, summing to 38 min.", "BoltzTraP2, band interpolation and Boltzmann transport, 5 runs (16 atoms): from 9 s (7 bands, 60 irreducible k-points) to 36 s (7 bands, 2,272 irreducible k-points) on 4 vCPUs (AMD EPYC), summing to 1.7 min.", "BoltzTraP2, band interpolation and Boltzmann transport (16 atoms, 7 bands, 6,118 irreducible k-points): 2.1 min on 32 vCPUs (Intel Xeon).", "Together these used 11 vCPU-hours."]}}